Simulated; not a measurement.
{"formula": "HfZr3V8", "space_group": "R3m", "property": "magnetic ground state among collinear orders", "method": {"name": "r²SCAN", "program": "dft", "known_error": "On metals of V to Ni other than oxides and halides in our tests, it told rightly whether a magnet has a net moment or is an antiferromagnet in 82 of 96, made strong magnets' net moments 14% too large on average, and gave moments to 13 of 22 that have no magnetic order. Its competing phases and elements may have used any of our builds. Put on one zero, their energies agreed within 0.13 meV per atom in nine of ten, but about one magnetic run in fifty ended in another state."}, "notes": ["The moments are spins alone, and a site's is that within a sphere whose radius is about 0.4 of its atom's shortest bond.", "A label such as V1 counts that element's sites, in the structure's order.", "The values with spin–orbit coupling rest on a further run, with no atom moved and the spins started along c. All the others leave it out.", "Moments that are too large can reverse the polarisation's sign, as they do in iron.", "In our tests r²SCAN made most magnetic metals' net moments too large, a few by over half. A weak moment can be several times too large, and even a large one may not be real.", "r²SCAN's large moments on V made several metals' volumes over 5% too large in our tests."], "caution": "Some of these results are doubtful; see the notes after them.", "structure": {"cell": {"a": 5.196, "c": 26.161}, "sites": [["Hf", "3a", 0, 0, 0], ["Zr", "3a", 0, 0, 0.1249], ["Zr", "3a", 0, 0, 0.5001], ["Zr", "3a", 0, 0, 0.6255], ["V", "3a", 0, 0, 0.3129], ["V", "3a", 0, 0, 0.8125], ["V", "9b", 0.1663, 0.8337, 0.8966], ["V", "9b", 0.167, 0.833, 0.3953]], "relaxed_in": "r²SCAN", "starting_structure": "a calculated one from the Alexandria database"}, "values": {"magnetic_order": "ferrimagnetic", "kind_of_order_is_decided_in_this_method": false, "net_moment_μB_per_formula_unit": 3.25, "magnetisation_T": 0.19, "site_moments_μB": {"V1": 0.8, "V2": 0.95, "V3": [0.95, -1.53], "V4": [0.93, -1.51]}, "spin_polarisation_at_fermi_level_percent": -23, "with_spin_orbit": {"sizes_of_spin_moments_μB": {"V": {"from": 0.78, "to": 1.51}}, "net_spin_moment_μB_per_formula_unit": 3.38}, "without_it_on_the_same_k_points": {"sizes_of_spin_moments_μB": {"V": {"from": 0.79, "to": 1.52}}, "net_spin_moment_μB_per_formula_unit": 3.43}, "list_of_orders": [{"order": "spins opposed in none of the V3–V3 pairs at 2.59 Å, all of the V1–V4 pairs at 2.61 Å, all of the V1–V3 pairs at 2.62 Å, all of the V2–V4 pairs at 2.64 Å and none of the V3–V4 pairs at 4.54 Å", "energy_meV_per_magnetic_atom": 0}, {"order": "spins opposed in 2/3 of the V3–V3 pairs at 2.59 Å, 2/3 of the V1–V4 pairs at 2.61 Å, 2/3 of the V1–V3 pairs at 2.62 Å, 2/3 of the V2–V4 pairs at 2.64 Å and 2/3 of the V3–V4 pairs at 4.54 Å", "energy_meV_per_magnetic_atom": 1.8}, {"order": "the ground state's order (spins opposed in 2/3 of the V3–V3 pairs at 2.59 Å, 1/3 of the V1–V4 pairs at 2.61 Å, 1/3 of the V1–V3 pairs at 2.62 Å, 1/3 of the V2–V4 pairs at 2.64 Å and 2/3 of the V3–V4 pairs at 4.54 Å)", "energy_meV_per_magnetic_atom": 2.9}]}, "ground_state": {"method": "r²SCAN", "program": "dft", "energy_above_hull_meV_per_atom": 64}, "notes_on_the_results": {"notes": ["By their coarse meshes of k-points, the list's energies can be several meV off.", "The polarisation is averaged over about 0.1 eV, and is negative since it favours the minority spin.", "The magnetic order is undecided, since the lowest states are too close to rank with confidence. One of them has opposed spins and no net moment, and the values are for another. Spins are opposed in 2/3 of the V3–V3 pairs at 2.60 Å and in 2/3 of the V4–V4 pairs at 2.60 Å.", "This is the lowest state found from 49 collinear starts. The list's distances and energies, per V, are from rougher runs with fewer k-points, on the structure relaxed from parallel spins. With the two compared states relaxed and with the full k-points, this state lies 0.8 meV per V below the state that parallel spins led to. The order that is lowest in the list ends 0.8 meV per V above this one. Some spins of a parallel start turned over by themselves, so there is no relaxed parallel state to compare with. The list leaves out further states, from +5.1 up.", "In its magnetic order, a distortion strains the crystal by up to 2.0% and shifts atoms by up to 0.02 Å, which is averaged out in the structure that is given."]}}